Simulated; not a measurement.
{"formula": "CdGeN2", "space_group": "I-42d", "property": "point defect", "of": {"defect": "N on Cd's site"}, "method": {"name": "HSE06 supercell at one k-point, with the atoms held where r²SCAN left them after a search in PBEsol, and corrected for its size", "program": "VASP 6.6.1, with our DFT code for the band gap and the permittivities, and pydefect 0.10.1 for the correction"}, "notes": ["Charges from +3 to −3 were calculated, in a supercell of 64 atoms whose images lie 9.8 Å apart. There, at one mean-value k-point, away from Γ, VASP relaxed 27 defect structures with PBEsol, and then, with r²SCAN, the best at each charge that the defect held. A relaxation stops, often at its first step in the second functional, once it is predicted to gain under 4 meV more in the first or 8 meV in the second, and that gain is counted. One that runs out of steps may have up to 50 meV left. The size correction (after Kumagai and Oba) uses a static permittivity of 11.3 to 12.5 by axis.", "Only the nearest neighbours are listed, so longer bonds may be left out.", "The remaining notes are on the crystal's structure and ground state.", "The gap in r²SCAN is typically 20 to 30% too narrow, by our tests."], "caution": "Some of these results are doubtful; see the notes after them.", "values": {"host_band_gap_eV": 2.02, "stable_charges": null, "transition_levels": [{"charges": "+3/+1", "above_valence_band_eV": null, "below_conduction_band_eV": null}, {"charges": "+1/0", "above_valence_band_eV": null, "below_conduction_band_eV": null}]}, "structure": {"cell": {"a": 4.92, "c": 8.624}, "sites": [["Cd", "4a", 0, 0, 0], ["Ge", "4b", 0, 0, 0.5], ["N", "8d", 0.3186, 0.25, 0.125]], "relaxed_in": "r²SCAN", "starting_structure": "a calculated one from the Materials Project"}, "ground_state": {"method": "r²SCAN", "program": "our DFT code", "energy_above_hull_meV_per_atom": 10, "magnetic_order": "none"}, "notes_on_the_results": {"notes": ["VASP then ran HSE06 on five of the defect's structures and on the perfect cell, with the atoms held. Those are the states that were stable in r²SCAN or might become so, and the hybrid hasn't tested any other charge. The valence-band top is the perfect cell's highest level, moved by r²SCAN's step from its k-point to the true top, and the gap of 2.0 eV is HSE06's by our DFT code.", "The study in r²SCAN has these doubts. A separate search, for the crystal's doping limits, found this defect lower, with a formation energy at the valence-band top of 3.55 eV at a charge of +1. So which charges are stable isn't settled, nor is any level or energy that this undercuts. The hybrid ran only on its structures, so a level beside a charge of +3, +2, +1 and 0 isn't settled here either.", "As the Fermi level rises through the gap, the defect's charge seems to go from +3 to +1, then 0. (+3/+1) isn't settled, and came out 0.60 eV above the valence-band top and 1.43 eV below the conduction-band bottom. It takes more than one electron at once, but there the charge +2 lies 0.06 eV higher, so near that a negative U isn't shown. (+1/0) isn't settled, and came out 1.44 eV above the valence-band top and 0.58 eV below the conduction-band bottom. No negative state was found to be stable in the gap (though the crossing (0/−1) lies only 0.11 eV inside the conduction band).", "Counting from the valence-band top, the study from r²SCAN's energies, in the same gap, has (+3/+2) at 0.56 eV; (+2/+1) at 0.59 eV; (+1/0) at 1.32 eV. Not all of that study's levels are settled.", "At a charge of +3, it has 2 N at 1.19 Å, where Cd had 4 N at 2.27 Å (of which 2 N are now 3.02 to 3.11 Å away), and lies 1.1 Å off the site, and one N atom has moved 0.7 Å towards the defect's site. At a charge of +1, it has 2 N at 1.33 Å, where Cd had 4 N at 2.27 Å (of which 2 N are now 2.99 to 3.42 Å away), and lies 1.3 Å off the site. At a charge of 0, with one unpaired electron and 66% of the atoms' spin on one N, it has 1 N at 1.23 Å, where Cd had 4 N at 2.27 Å (of which 3 N are now 2.53 to 2.97 Å away), and lies 0.9 Å off the site.", "At a charge of 0, HSE06 leaves a force of 1.9 eV/Å, net of any in the perfect cell, on an atom, so that state might gain up to some tenths of an eV by relaxing.", "Not every starting structure settled in the search for a distortion that traps an electron at a charge of +3, so a lower state at a charge of +2 may have been missed.", "The remaining notes are on the crystal's structure and ground state.", "The crystal lies 10 meV per atom above another structure of this formula, one from the Materials Project in space group Pna2_1."], "on_the_method": {"known_error": "This sort of defect wasn't checked systematically, but donors' levels deeper than 0.1 eV were 0.3 eV from measured ones on average, and anion vacancies' 0.5 eV."}}, "run_times": {"this_property": ["Our DFT code, r²SCAN single point (8 atoms, 5×5×5 k-mesh): 8 s on 4 vCPUs (AMD EPYC).", "Our DFT code, HSE06 single point with band energies (8 atoms, 128 k-points, bands at 1 k-point): 18 s on 16 vCPUs (AMD EPYC).", "Our DFT code, r²SCAN single point with band energies (8 atoms, 6×6×6 k-mesh, bands at 4 k-points): 10 s on 4 vCPUs (AMD EPYC).", "Our DFT code, r²SCAN DFPT Γ-point phonons, permittivity and Born charges with their ground state (8 atoms, 200 k-points, 600-point k-mesh for the density and further k-points of its own for the field's response): 42 s on 16 vCPUs (AMD EPYC).", "pydefect, finite-size charge corrections, 34 runs: 2 to 3 s each on 4 vCPUs, summing to 80 s.", "Its runs, timed or not, include those on the perfect crystal, and the semilocal search for the defect's structures."]}}